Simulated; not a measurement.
{"formula": "TlAcTeO6", "space_group": "P-31c", "property": "refractive index and optical absorption", "method": {"name": "r²SCAN by independent particles, moved to HSE06's gap, without excitons, local fields, phonons or spin–orbit coupling", "program": "dft", "known_error": "In our tests on 54 crystals with direct gaps over 1.2 eV, it missed the refractive index measured below the gap by 3% on average, while Abbe numbers were about a quarter too high, and absorption near the edge was often only half the measured."}, "notes": ["If p, d or f levels of Tl and Te form a band edge, spin–orbit coupling mixes them, which can brighten a weak or forbidden transition, though not one that parity forbids, and can shrink the spread between polarisations.", "The onsets share the error of HSE06's gap. In our tests on 150 semiconductors to which it gave 1 to 4 eV, HSE06 missed the measured gap by 0.3 eV on average, and was up to about 1 eV too narrow in ionic ones.", "The remaining notes are on the crystal's structure and ground state.", "The gap in r²SCAN is typically 20 to 30% too narrow, by our tests."], "values": {"refractive_index_at_long_wavelengths": 1.93, "electronic_permittivity": 3.72, "refractive_index_at_589_nm": 1.97, "refractive_index_at_589_nm_by_polarisation": {"across c": 1.99, "along c": 1.92}, "birefringence_at_long_wavelengths": 0.065, "birefringence_at_589_nm": 0.071, "abbe_number": 31, "onset_of_direct_absorption_at_1_per_μm_eV": 4.34, "onset_above_band_gap_eV": 0.86, "onset_of_direct_absorption_at_10_per_μm_eV": 4.79, "direct_absorption_at_589_nm_per_μm": 0, "efficiency_of_an_ideal_solar_cell_0.5_μm_thick_by_direct_absorption_percent": 0.1}, "structure": {"cell": {"a": 5.56, "c": 10.496}, "sites": [["Tl", "2c", "1/3", "2/3", 0.25], ["Ac", "2b", 0, 0, 0], ["Te", "2d", "2/3", "1/3", 0.25], ["O", "12i", 0.0435, 0.388, 0.6435]], "relaxed_in": "r²SCAN", "starting_structure": "a calculated one from the Alexandria database"}, "ground_state": {"method": "r²SCAN", "program": "dft", "energy_above_hull_meV_per_atom": 0, "magnetic_order": "none"}, "notes_on_the_results": {"notes": ["Every transition is moved up by 1.01 eV, which makes the least direct gap 3.49 eV, as in HSE06. That is also its band gap.", "The transition across r²SCAN's least direct gap, at Γ, is weak: its Kane energy 2|p|²/m is 0.03 eV, as a mean over polarisations (0.04 across c and 0.00 along c). That is summed over the 2 transitions within about 0.03 eV of the lowest. The first transition at that point whose mean Kane energy is 1 eV or more lies 1.09 eV higher.", "Direct absorption that is under 1 per μm, but can still matter in a thick piece, begins at the least direct gap of 3.49 eV.", "Some polarisation reaches 1 per μm at 4.24 eV, and at 4.53 eV all of them do, a spread of 0.29 eV. By axis, it is first reached at 4.24 eV across c and 4.53 eV along c.", "Up to 10 eV, the mean ε₂, smoothed by 0.1 eV, has peaks of 3.1 at 6.2 eV, 1.8 at 7.1 eV and 3.5 at 7.9 eV."]}, "run_times": {"this_property": ["HSE06 single point with band energies (18 atoms, 48 k-points, bands at 4 k-points): 21 s on 32 vCPUs (AMD EPYC).", "r²SCAN single point with independent-particle optics, 2 runs (18 atoms, 75 k-points): 41 s (1 k-point for the optics, 51 empty bands) and 26 min (83 empty bands, k·p interpolation between the k-points) on 4 vCPUs (Intel Xeon).", "Together these used 2.0 vCPU-hours."]}}